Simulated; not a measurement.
{"formula": "YbNi4Au", "space_group": "F-43m", "property": "plasma frequency and Fermi velocity", "method": {"name": "r²SCAN", "program": "The DFT code and BoltzTraP2 26.3.1", "known_error": "In our tests on 28 metals, its plasma frequencies missed the measured ones by 13% in the median and were mostly too high, most of all in the magnets Fe and FeSn, at 1.7 and 2.6 times the measured."}, "notes": ["BoltzTraP2 interpolated the bands from 104 irreducible k-points. The sums over the Fermi surface are at 300 K, without spin–orbit coupling. The plasma frequency is Drude's, unscreened. All electrons are taken to have one mean free path λ, which isn't calculated. Correlations that make electrons heavier are left out.", "These are the figures of the magnetic order that is given, and can change much with that order.", "The remaining notes are on the crystal's structure and ground state.", "r²SCAN binds trivalent Yb too weakly, by about 0.6 eV for each Yb atom beyond its usual error, and divalent YbCl₂ by 0.4, in our tests against measurement. It also puts Yb's filled 4f levels too high, which narrows the gap of a compound of divalent Yb or closes it.", "r²SCAN can give a metal moments that are too large, or that the real one lacks, and can choose the wrong order."], "caution": "The crystal's structure or ground state is in some doubt; see the notes after the results.", "structure": {"cell": {"a": 6.89}, "sites": [["Yb", "4a", 0, 0, 0], ["Ni", "16e", 0.6244, 0.6244, 0.6244], ["Au", "4c", 0.25, 0.25, 0.25]], "relaxed_in": "r²SCAN", "starting_structure": "a calculated one from the Materials Project"}, "values": {"plasma_frequency_eV": 3.02, "rms_fermi_velocity_1e5_m_per_s": 1.6, "resistivity_times_mean_free_path_1e-16_ohm_m2": 13.3, "spin_polarisation_of_current_percent": 26}, "ground_state": {"method": "r²SCAN", "program": "dft", "energy_above_hull_meV_per_atom": 67, "magnetic_order": "ferromagnetic", "kind_of_order_is_decided_in_this_method": false}, "notes_on_the_results": {"notes": ["The mean plasma frequency is 2.40 eV for the majority spin and 1.83 eV for the minority spin, which add in squares. In these sums the two spins have 0.11 and 1.74 states per eV and atom, with root-mean-square velocities of 5.29 and 1.00 × 10⁵ m/s. With one relaxation time, the current's spin polarisation is 26%, in favour of the majority spin.", "The remaining notes are on the crystal's structure and ground state.", "The magnetic order is undecided, since the lowest states are too close to rank with confidence.", "Spin–orbit coupling takes the ground state's density of states at the Fermi level from 1.56 to 1.98 per eV per atom. So large a change may come from a sharp peak, and is then unreliable."]}, "run_times": {"this_property": ["r²SCAN single point with band energies, 2 runs (6 atoms, 10×10×10 k-mesh, spin-polarised): 87 s (bands at 45 k-points) and 1.8 min (bands at 104 k-points) on 4 vCPUs (AMD EPYC).", "r²SCAN single point with band energies (6 atoms, 10×10×10 k-mesh, bands at 320 k-points, spin-polarised): 52 s on 16 vCPUs (AMD EPYC).", "BoltzTraP2, band interpolation and Boltzmann transport, 2 runs (6 atoms): 13 s (20 bands, 104 irreducible k-points) and 16 s (21 bands, 45 irreducible k-points) on 4 vCPUs (Intel Xeon).", "Together these used 29 vCPU-minutes."]}}